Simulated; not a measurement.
{"formula": "Ba3InSb3", "space_group": "Cmce", "property": "spin–orbit splittings at the band edges", "method": {"name": "r²SCAN with spin–orbit coupling", "program": "dft", "known_error": "In our tests on 11 semiconductors with no atom heavier than tellurium, r²SCAN's split-off energies were typically 5% under the measured ones (in Carrier and Wei, arXiv:cond-mat/0403409), while its gaps are usually too narrow, and its spin splittings have had only one test against measurement (Sakano et al., arXiv:1205.3005)."}, "notes": ["The bands, and so the gap, were made self-consistent with spin–orbit coupling, with no atom moved.", "The crystal has an inversion, which with time reversal keeps every level twofold, so no band's spins are split.", "The remaining notes are on the crystal's structure and ground state.", "The ground state's band edges weren't searched for again with spin–orbit coupling, so its gap with that may be too wide. The ground state's two gaps alone don't show whether spin–orbit coupling has inverted the bands.", "With spin–orbit coupling a gap in r²SCAN+rVV10 is usually too narrow, unless the bands are inverted, so it needn't be nearer the real one than the gap without."], "caution": "Some of these results are doubtful; see the notes after them.", "structure": {"cell": {"a": 21.546, "b": 7.298, "c": 14.285}, "sites": [["Ba", "8f", 0, 0.1905, 0.1455], ["Ba", "16g", 0.1753, 0.1972, 0.8707], ["In", "8d", 0.4127, 0, 0], ["Sb", "8f", 0, 0.2144, 0.3924], ["Sb", "16g", 0.1615, 0.2138, 0.6239]], "relaxed_in": "r²SCAN+rVV10", "starting_structure": "a calculated one from the Alexandria database"}, "values": {"r²SCAN_gap_without_the_coupling_eV": 0.48, "r²SCAN_gap_with_the_coupling_eV": 0.32, "valence_top_at": "Γ", "conduction_bottom_at": "Γ", "valence_spin_splitting_meV": 0, "valence_spin_splitting_coefficient_α_eV_Å": 0, "conduction_spin_splitting_meV": 0, "conduction_spin_splitting_coefficient_α_eV_Å": 0}, "ground_state": {"method": "r²SCAN+rVV10", "program": "dft", "energy_above_hull_meV_per_atom": 0, "magnetic_order": "none"}, "notes_on_the_results": {"notes": ["Without the coupling, the valence edge at Γ has three levels within 121 meV. With it, the second pair of levels there lies 71 meV lower than the first, and the third 216 meV lower. The closest fit to one threefold level has a split-off energy of 160 meV. That doesn't count as a value, since without the coupling another level lies only 59 meV beyond them, and may be among those pairs.", "Without the coupling, the conduction edge isn't a threefold level that lies clear of the other bands, so it gets no split-off energy.", "The remaining notes are on the crystal's structure and ground state.", "In r²SCAN+rVV10, a gap as narrow as this crystal's is often half the real one, or less."]}, "run_times": {"this_property": ["r²SCAN single point (28 atoms, 12 k-points): 23 s on 4 vCPUs (AMD EPYC).", "r²SCAN single point (28 atoms, 45 k-points): 25 s on 16 vCPUs (AMD EPYC).", "r²SCAN single point with band energies, 2 runs (28 atoms, 24 k-points): 14 s (bands at 4 k-points) and 35 s (bands at 49 k-points) on 16 vCPUs (AMD EPYC).", "r²SCAN+SOC single point with band energies (28 atoms, 16 k-points, with a search for the band edges over many further k-points): 64 s on 16 vCPUs (AMD EPYC).", "Together these used 38 vCPU-minutes."]}}